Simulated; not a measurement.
{"formula": "Sr2Al2O5", "space_group": "Ima2", "property": "point defect", "of": {"defect": "interstitial Al"}, "method": {"name": "HSE06 supercell at one k-point, with the atoms held where r²SCAN left them after a search in PBEsol, and corrected for its size", "program": "VASP 6.6.1, with our DFT code for the band gap and the permittivities, and pydefect 0.10.1 for the correction", "known_error": "This sort of defect wasn't checked systematically, but donors' levels deeper than 0.1 eV were 0.3 eV from measured ones on average, and anion vacancies' 0.5 eV."}, "notes": ["Charges from +3 to +1 were calculated, in a supercell of 90 atoms whose images lie 11.4 Å apart. There, at one mean-value k-point, away from Γ, VASP relaxed eight defect structures with PBEsol, and then, with r²SCAN, the best at each charge that the defect held. A relaxation stops, often at its first step in the second functional, once it is predicted to gain under 4 meV more in the first or 8 meV in the second, and that gain is counted. One that runs out of steps may have up to 50 meV left. The size correction (after Kumagai and Oba) uses a static permittivity of 11 to 21 by axis.", "Only its likeliest places were calculated, so a lower one may have been missed. Only the nearest neighbours are listed, so longer bonds may be left out.", "The remaining notes are on the crystal's structure and ground state.", "The gap in r²SCAN is typically 20 to 30% too narrow, by our tests."], "caution": "Some of these results are doubtful; see the notes after them.", "structure": {"cell": {"a": 14.867, "b": 5.547, "c": 5.423}, "sites": [["Sr", "8c", 0.1116, 0.0122, 0], ["Al", "4a", 0, 0, 0.4963], ["Al", "4b", 0.25, 0.572, 0.0237], ["O", "4b", 0.25, 0.6739, 0.33], ["O", "8c", 0.0072, 0.7478, 0.2474], ["O", "8c", 0.1414, 0.0489, 0.4858]], "relaxed_in": "r²SCAN", "starting_structure": "a calculated one from the Alexandria database"}, "values": {"host_band_gap_eV": 4.57, "stable_charges": null, "transition_levels": [{"charges": "+3/+1", "above_valence_band_eV": 3.6, "below_conduction_band_eV": 0.97}, {"charges": "+1/0", "above_valence_band_eV": null, "below_conduction_band_eV": null}]}, "ground_state": {"method": "r²SCAN", "program": "our DFT code", "energy_above_hull_meV_per_atom": 52, "magnetic_order": "none"}, "notes_on_the_results": {"notes": ["VASP then ran HSE06 on three of the defect's structures and on the perfect cell, with the atoms held. Those are the states that were stable in r²SCAN or might become so, and the hybrid hasn't tested any other charge. The valence-band top is the perfect cell's highest level, moved by r²SCAN's step from its k-point to the true top, and the gap of 4.6 eV is HSE06's by our DFT code.", "The study in r²SCAN has these doubts. No charge more negative than +1 was calculated. The defect may rearrange again to take more carriers, so which of those are stable isn't known. The hybrid ran only on its structures, so a level beside a charge of 0 isn't settled here either.", "As the Fermi level rises through the gap, the defect's charge seems to go from +3 to +1, then 0. (+3/+1) lies 3.60 eV above the valence-band top and 0.97 eV below the conduction-band bottom. It takes more than one electron at once (negative U), and there the charge +2 lies 0.15 eV higher. (+1/0) isn't settled: at a charge of 0, its electron might trap itself in so polar a crystal, and no distortion that would trap it was calculated. It isn't known whether the defect can turn negative.", "Counting from the valence-band top, the study from r²SCAN's energies, in the same gap, has (+3/+1) at 3.60 eV; (+1/0) not settled. Not all of that study's levels are settled.", "At a charge of +3, it has 5 O at 1.88 Å. At a charge of +1, it has 3 O at 1.82 to 1.90 Å.", "HSE06 often makes so wide a gap too narrow, by a few tenths of an eV or, in the widest, by over 2 eV, so levels may lie further from one edge or both than is given, and one just inside the true gap may be missed."]}, "run_times": {"this_property": ["Our DFT code, r²SCAN single point (18 atoms, 36 k-points): 7 s on 4 vCPUs (AMD EPYC 9R45).", "Our DFT code, HSE06 single point (18 atoms, 32 k-points): 43 s on 16 vCPUs (Intel Xeon).", "Our DFT code, r²SCAN single point with band energies (18 atoms, 128 k-points, bands at 4 k-points): 37 s on 4 vCPUs (Intel Xeon Platinum 8259CL).", "Our DFT code, r²SCAN DFPT Γ-point phonons, permittivity and Born charges with their ground state (18 atoms, 36 k-points, further k-points of its own for the field's response): 77 s on 4 vCPUs (AMD EPYC).", "pydefect, finite-size charge corrections, 14 runs: 2 to 3 s each on 4 vCPUs (AMD EPYC), summing to 33 s.", "Its runs, timed or not, include those on the perfect crystal, and the semilocal search for the defect's structures."]}}